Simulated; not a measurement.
{"formula": "CuPtO2", "space_group": "Pmna", "property": "magnetic ground state among collinear orders", "method": {"name": "r²SCAN", "program": "dft", "known_error": "On insulators without a U in our tests, it told rightly whether a magnet has a net moment or is an antiferromagnet in 124 of 135, missed measured ordered moments by 0.4 μB on average, and gave an order to 9 of 22 that really have none. Its competing phases and elements may have used one too. Put on one zero, their energies agreed within 0.13 meV per atom in nine of ten, but about one magnetic run in fifty ended in another state."}, "notes": ["The moments are spins alone, and a site's is that within a sphere whose radius is about 0.4 of its atom's shortest bond.", "The values with spin–orbit coupling rest on a further run, with no atom moved and the spins started along c. All the others leave it out.", "With spin–orbit coupling a gap in r²SCAN is usually too narrow, so it needn't be nearer the real one than the gap without."], "caution": "Some of these results are doubtful; see the notes after them.", "structure": {"cell": {"a": 5.236, "b": 4.231, "c": 4.254}, "sites": [["Cu", "2a", 0, 0, 0], ["Pt", "2c", 0.5, 0.5, 0], ["O", "4g", 0.25, 0.2363, 0.25]], "relaxed_in": "r²SCAN", "starting_structure": "a calculated one from the Materials Project"}, "values": {"magnetic_order": "antiferromagnetic", "kind_of_order_is_decided_in_this_method": true, "net_moment_μB_per_formula_unit": 0.0, "site_moments_μB": {"Cu": [0.58, -0.58]}, "with_spin_orbit": {"sizes_of_spin_moments_μB": {"Cu": 0.58}}, "without_it_on_the_same_k_points": {"sizes_of_spin_moments_μB": {"Cu": 0.58}}, "list_of_orders": [{"order": "the ground state's order (spins opposed in all of the Cu–Cu pairs at 3.37 Å, half at 4.25 Å and none at 5.23 Å)", "energy_meV_per_magnetic_atom": -32}, {"order": "spins opposed in all of the Cu–Cu pairs at 3.37 Å, none at 4.25 Å and none at 5.23 Å", "energy_meV_per_magnetic_atom": -22}, {"order": "spins opposed in half of the Cu–Cu pairs at 3.37 Å, all at 4.25 Å and all at 5.23 Å", "energy_meV_per_magnetic_atom": -18.7}, {"order": "spins opposed in half of the Cu–Cu pairs at 3.37 Å, half at 4.25 Å and none at 5.23 Å", "energy_meV_per_magnetic_atom": -16.8}, {"order": "parallel spins", "energy_meV_per_magnetic_atom": 0}]}, "ground_state": {"method": "r²SCAN", "program": "dft", "energy_above_hull_meV_per_atom": 0}, "notes_on_the_results": {"notes": ["By their coarse meshes of k-points, the list's energies can be several meV off.", "Spins are opposed in all of the Cu–Cu pairs at 3.37 Å and in all at 4.23 Å. The spins form alternating (210) layers, 2.2 Å apart.", "This is the lowest state found from 13 collinear starts. The list's distances and energies, per Cu, are from rougher runs with fewer k-points, on the structure relaxed from parallel spins. With the two compared states relaxed and with the full k-points, this state lies 33 meV per Cu below parallel spins. The list leaves out further states, from −15.0 up. In the list, the state at 0 is a metal.", "Without a U, the gap in r²SCAN of a compound with moments on an open d shell can be several times too narrow."]}}